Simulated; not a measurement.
{"conductor": "TiSi2 (C54)", "space_group": "Fddd", "boundary": "(113) twin boundary", "disorientation_deg": 69, "guest": "Ag in place of Ti", "series": ["The resistance that guests add to the (113) twin boundary of TiSi2 (C54)", "The resistance that Ag adds to conductors' grain boundaries"], "method": "Landauer transmission at zero bias between two semi-infinite perfect crystals, from plane-wave PAW DFT in our DFT code, in r²SCAN, PBEsol and LAK (the meta-GGA of Lebeda, Aschebrock and Kümmel), all on one structure. The junction's potential comes from a slab of 128 atoms, with about 15 Å or more of each crystal, k-points that span 38 Å or more, a Gaussian smearing of 0.1 eV and no search for lower electronic states. Each crystal's potential comes from a bulk run of its own. The plane waves fade out smoothly around 420 eV in r²SCAN, 330 eV in PBEsol and 570 eV in LAK. The conductance per area, G, is averaged over the electrons' energies at 300 K, with the atoms at rest, and is summed over 742 inequivalent k-points in r²SCAN, which the program refined. With G₁ and G₂ the perfect crystals' ballistic conductances, the specific resistance is 1/G − (1/G₁ + 1/G₂)/2, a formula that takes the arriving electrons' directions to be randomised. 1 fΩ m² is 10⁻¹⁵ Ω m². Those sizes and methods are of the cell with 2.79 guests per nm². The clean boundary has the same cutoffs, in its own repeat.", "structure_found_by": "The clean boundary is flat, ordered and at 0 K. 7,218 trials on interatomic potentials, ranked by the learned potential PET-MAD, proposed its forms, at the crystal's own composition. r²SCAN relaxed the best in a periodic bicrystal, whose boundaries are about 14 Å apart, and this is the lowest that ended soundly, or the simplest that ties with it. It was then set between two perfect crystals at r²SCAN's lattice, which were held at the offset of that bicrystal's grains, and r²SCAN relaxed the 20 Å between them again, in a slab with about 7 Å or more of each. At 1.4 guests per nm², a learned potential proposed the guest's sites, r²SCAN relaxed 6 of them, and the lowest sound one was taken. Each denser cell starts from that site in a smaller repeat, with no new search, so it needn't be the lowest form at its coverage, and whether it would form wasn't calculated. Every cell was relaxed as a bicrystal with guests at one of its two boundaries, whose grains could part and slide, and then between perfect crystals as the clean one was. The guests are an ordered array, and not a random one. The dilute guest had no moment over 0.1 μB, so no cell has spin.", "tests": "On 15 ordered grain boundaries in 11 conductors, 25 Å of each crystal in the slab changed the resistance by at most 0.5%. Relaxing a region about 10 Å thicker around each of those boundaries changed its resistance by at most 2%. As a second code, SIESTA with TBtrans repeated 200 of our smaller ordered boundaries in PBEsol, on the same structures and by the same formula. Of those, 95 had a guest, and 183 were drawn at random. It gave no result on 2 more. Our DFT code's whole resistance differed from SIESTA's by a median 1.3%, and by at most 20%. In seven null tests, in which the guest was the host's own atom in a shaken supercell, the resistance came within 1.5% of the clean boundary's, and our margin for a real change is twice that. Without the refined run, what the guests add in the main method moved by a median 0.2% of the clean boundary's resistance, and by at most 3%, in 51 cells of 19 cases. A null test at copper's coherent twin was then 3.6% off, so without that run the margin is 7% at a boundary that reflects under a tenth.", "lab_check": "We found no usable measurement of what a known amount of an impurity adds to a boundary's resistance. On elemental metals' clean boundaries this method missed its lab check, as in earlier studies, since real polycrystals resisted up to several times as much.", "the_dilute_site": {"about": "In r²SCAN, PBEsol and RPBE, on r²SCAN's structures, scaled to each method's lattice, at a fixed length and at 0 K. A negative energy favours the boundary over the guest's lowest such site in the bulk. In 20 tests, twice the area moved such an energy by about 0.04 eV on average (3 to 6% of the mean size), and by 0.2 eV at most. The lab check above isn't of these energies.", "sort": "in place of Ti", "distance_from_the_boundary's_plane_A": 1.34, "segregation_energy_eV": {"r²SCAN": -1.6, "PBEsol": -1.52, "RPBE": -1.44}}, "by_coverage": [{"guests_per_nm2": 1.4, "guests'_spacing_along_their_rows_and_between_those_A": [8.3, 8.6], "doubts": ["Some of these results are doubtful; see the notes after them."], "results": {"r²SCAN": {"specific_resistance_fOhm_m2": 2.01, "conductance_per_fOhm_m2": 0.2722, "perfect_crystal's_ballistic_conductance_per_fOhm_m2": 0.601, "percent_of_channels_reflected": 54.7, "program's_estimate_of_the_k_sum's_error_in_the_conductance_percent": 0.8}, "PBEsol": {"specific_resistance_fOhm_m2": 2.01, "conductance_per_fOhm_m2": 0.2724, "perfect_crystal's_ballistic_conductance_per_fOhm_m2": 0.6, "percent_of_channels_reflected": 54.6, "program's_estimate_of_the_k_sum's_error_in_the_conductance_percent": 0.8}, "LAK": {"specific_resistance_fOhm_m2": 1.98, "conductance_per_fOhm_m2": 0.2753, "perfect_crystal's_ballistic_conductance_per_fOhm_m2": 0.604, "percent_of_channels_reflected": 54.4, "program's_estimate_of_the_k_sum's_error_in_the_conductance_percent": 0.8}}, "clean_boundary's_specific_resistance_fOhm_m2": {"r²SCAN": 1.67, "PBEsol": 1.66, "LAK": 1.66}, "added_resistance_fOhm_m2": {"r²SCAN": 0.34, "PBEsol": 0.35, "LAK": 0.32}, "added_as_percent_of_the_clean": {"r²SCAN": 20, "PBEsol": 21, "LAK": 19}, "agreement": "All 3 methods with a value have it raise the resistance, by 19% to 21%.", "in_r²SCAN": {"guest's_neighbours_within_1.25_times_its_shortest_bonds_A": {"Si": [2.54, 2.55, 2.63, 2.64, 2.67, 2.69, 2.96, 2.98], "Ti": [3.11, 3.17]}, "widening_over_the_clean_boundary_A": 0.05, "grains'_slide_from_the_start_A": 0.11, "largest_change_in_a_distance_under_3.5_A_from_the_start_A": 0.07, "guest's_Bader_charge_e": -0.4}, "notes_on_the_results": {"doubts": ["In r²SCAN and PBEsol and LAK this cell or the clean one lacks the second, refined self-consistent run, so their difference is less sure."]}}, {"guests_per_nm2": 2.79, "guests'_spacing_along_their_rows_and_between_those_A": [4.8, 7.5], "doubts": ["Some of these results are doubtful; see the notes after them."], "results": {"r²SCAN": {"specific_resistance_fOhm_m2": 1.96, "conductance_per_fOhm_m2": 0.2755, "perfect_crystal's_ballistic_conductance_per_fOhm_m2": 0.6, "percent_of_channels_reflected": 54.1, "program's_estimate_of_the_k_sum's_error_in_the_conductance_percent": 0.7}, "PBEsol": {"specific_resistance_fOhm_m2": 1.98, "conductance_per_fOhm_m2": 0.2744, "perfect_crystal's_ballistic_conductance_per_fOhm_m2": 0.6, "percent_of_channels_reflected": 54.2, "program's_estimate_of_the_k_sum's_error_in_the_conductance_percent": 0.7}, "LAK": {"specific_resistance_fOhm_m2": 1.94, "conductance_per_fOhm_m2": 0.278, "perfect_crystal's_ballistic_conductance_per_fOhm_m2": 0.604, "percent_of_channels_reflected": 54.0, "program's_estimate_of_the_k_sum's_error_in_the_conductance_percent": 0.7}}, "clean_boundary's_specific_resistance_fOhm_m2": {"r²SCAN": 1.67, "PBEsol": 1.66, "LAK": 1.66}, "added_resistance_fOhm_m2": {"r²SCAN": 0.29, "PBEsol": 0.32, "LAK": 0.28}, "added_as_percent_of_the_clean": {"r²SCAN": 17, "PBEsol": 19, "LAK": 17}, "agreement": "All 3 methods with a value have it raise the resistance, by 17% to 19%.", "in_r²SCAN": {"guest's_neighbours_within_1.25_times_its_shortest_bonds_A": {"Si": [2.53, 2.55, 2.61, 2.65, 2.66, 2.66, 2.79, 3.0], "Ti": [3.1]}, "widening_over_the_clean_boundary_A": 0.1, "grains'_slide_from_the_start_A": 0.27, "largest_change_in_a_distance_under_3.5_A_from_the_start_A": 0.23, "guest's_Bader_charge_e": -0.41}, "notes_on_the_results": {"doubts": ["In r²SCAN and PBEsol and LAK this cell or the clean one lacks the second, refined self-consistent run, so their difference is less sure."]}}], "the_boundary": {"about": "In r²SCAN, for the clean boundary in the periodic bicrystal. A bond joins unlike atoms within 3.47 Å. An atom is disturbed if its neighbours lie, as a root mean square, over a tenth of the shortest bond from their places in either grain.", "lattice_constants_A": [4.779, 8.228, 8.521], "energy_J_m2": 1.369, "excess_volume_A3_per_A2": 0.21, "repeat's_area_A2": 35.8, "the_boundary's_plane_is": "no mirror or glide plane", "disturbed_atoms_per_nm2": 33.5, "net_bonds_missing_per_nm2": 5.6, "shortest_distances_A": {"bicrystal": {"Si–Si": 2.27, "Si–Ti": 2.44, "Ti–Ti": 3.12}, "bulk": {"Si–Si": 2.52, "Si–Ti": 2.55, "Ti–Ti": 3.19}}}, "structure_at_2.79_guests_per_nm2": {"guest's_place_among_the_atoms_between_counted_from_0": 23, "repeat_in_the_plane_A": [[4.7576, 0.0, 0.0], [-1.1574, 7.5218, 0.0]], "lower_crystal": {"fills_the_heights_below_A": 3.998, "vectors_A": [[-4.7576, 0.0, 0.0], [1.1574, -7.5218, 0.0], [-2.3574, 3.4055, 2.3408]], "atoms_A": [["Ti", 4.753, 3.46, 8.972], ["Ti", 5.931, 2.964, 6.046], ["Si", 8.266, 1.915, 2.74], ["Si", 5.954, 3.021, 3.501], ["Si", 8.333, 1.815, 5.256], ["Si", 3.53, 4.113, 6.836]]}, "atoms_between_A": [["Ti", 3.554, 4.171, 4.29], ["Si", 1.131, 0.705, 4.495], ["Si", 1.15, 5.321, 5.078], ["Si", 3.571, 1.813, 5.246], ["Si", 3.601, 6.427, 5.837], ["Ti", 1.171, 2.966, 6.045], ["Ti", 2.359, 0.05, 6.628], ["Si", 3.528, 4.121, 6.838], ["Si", -0.049, 1.195, 7.405], ["Si", 1.217, 5.213, 7.598], ["Si", 2.409, 2.309, 8.165], ["Ti", 3.558, 6.369, 8.385], ["Ti", -0.007, 3.451, 8.977], ["Si", 2.329, 0.015, 9.175], ["Si", 2.35, 4.608, 9.804], ["Si", 0.04, 1.057, 9.935], ["Si", 0.094, 5.685, 10.408], ["Ti", 2.378, 2.236, 10.707], ["Ti", 2.386, 6.823, 11.356], ["Si", -0.005, 3.297, 11.475], ["Si", 1.145, 0.514, 12.137], ["Si", 2.429, 4.377, 12.365], ["Si", 3.651, 1.517, 12.699], ["Ag", -0.054, 5.515, 12.949], ["Ti", 1.145, 2.686, 13.789], ["Si", 2.524, 6.724, 13.892], ["Si", 3.408, 1.69, 14.952], ["Si", 1.138, 5.044, 15.133], ["Si", 1.089, 0.612, 15.464], ["Ti", 3.514, 4.115, 15.663], ["Ti", 2.357, 6.992, 16.334], ["Si", 1.142, 2.878, 16.479], ["Si", -0.057, 5.864, 17.082], ["Si", 3.454, 1.824, 17.358], ["Si", 2.291, 4.705, 17.84], ["Ti", 1.097, 0.7, 18.05], ["Ti", -0.062, 3.596, 18.642], ["Si", 2.357, 7.04, 18.859], ["Si", 2.31, 2.446, 19.466], ["Si", -0.105, 5.942, 19.621], ["Si", -0.124, 1.337, 20.2], ["Ti", 2.297, 4.803, 20.399], ["Ti", 2.279, 0.184, 20.988], ["Si", -0.06, 3.646, 21.191], ["Si", 3.523, 6.555, 21.782], ["Si", 2.254, 2.54, 21.964], ["Si", 1.077, 5.444, 22.537], ["Ti", -0.103, 1.391, 22.739], ["Ti", 3.477, 4.3, 23.329], ["Si", 2.297, 0.243, 23.534], ["Si", 1.115, 3.15, 24.125], ["Si", 3.453, 6.658, 24.293]], "upper_crystal": {"fills_the_heights_above_A": 24.587, "vectors_A": [[4.7576, 0.0, 0.0], [-1.1574, 7.5218, 0.0], [2.3574, -3.4055, 2.3408]], "atoms_A": [["Ti", -1.282, 4.3, 23.329], ["Ti", -2.461, 4.796, 20.403], ["Si", -4.796, 5.845, 17.096], ["Si", -2.484, 4.738, 17.857], ["Si", -4.862, 5.945, 19.613], ["Si", -0.06, 3.646, 21.193]]}}, "run_times": ["r²SCAN relaxation between two leads, in our DFT code (88 atoms): 13 s on one H200.", "r²SCAN relaxation of a bicrystal and its third vector, in our DFT code (144 atoms): 15 s on one H100.", "r²SCAN relaxation of a bicrystal and its third vector, in our DFT code (144 atoms): 223 s on 32 vCPUs (AMD EPYC 9755).", "r²SCAN relaxation between two leads, in our DFT code, 2 runs (88 to 176 atoms): 59 to 246 s each on 32 vCPUs (AMD EPYC).", "r²SCAN transmission in our DFT code, 3 runs (128 to 256 atoms): 777 to 2,248 s each on 32 vCPUs (AMD EPYC, Intel Xeon).", "PBEsol transmission in our DFT code, 3 runs (128 to 256 atoms): 692 to 2,012 s each on 32 vCPUs (AMD EPYC, AMD EPYC 9755).", "LAK transmission in our DFT code, 3 runs (128 to 256 atoms): 1,918 to 3,191 s each on 32 vCPUs (AMD EPYC, Intel Xeon).", "r²SCAN relaxation of a bicrystal and its third vector, in our DFT code, 2 runs (72 atoms): 75 to 189 s each on 16 vCPUs (Intel Xeon, Intel Xeon 6975P-C)."]}